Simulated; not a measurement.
{"formula": "Co2CrTe6", "space_group": "R3", "property": "magnetic ground state among collinear orders", "method": {"name": "r²SCAN", "program": "dft", "known_error": "On metals of V to Ni other than oxides and halides in our tests, it told rightly whether a magnet has a net moment or is an antiferromagnet in 82 of 96, made strong magnets' net moments 14% too large on average, and gave moments to 13 of 22 that have no magnetic order. Its competing phases and elements may have used any of our builds. Put on one zero, their energies agreed within 0.13 meV per atom in nine of ten, but about one magnetic run in fifty ended in another state."}, "notes": ["The moments are spins alone, and a site's is that within a sphere whose radius is about 0.4 of its atom's shortest bond.", "A label such as Co1 counts that element's sites, in the structure's order.", "The values with spin–orbit coupling rest on a further run, with no atom moved and the spins started along c. All the others leave it out.", "Plain r²SCAN's moments in the antiferromagnetic metals that we tested were about right where the measured ones are large, but 1 to 2 μB too high where those are about 2 μB or less. Plain r²SCAN also gives moments, small or large, to many metals that have no magnetic order."], "caution": "Some of these results are doubtful; see the notes after them.", "values": {"magnetic_order": "antiferromagnetic", "kind_of_order_is_decided_in_this_method": true, "net_moment_μB_per_formula_unit": 0.0, "site_moments_μB": {"Co1": [0.19, -0.19], "Co2": [0.68, -0.68], "Cr": [2.98, -2.98], "Te1": [0.07, -0.07], "Te2": [0.09, -0.09]}, "with_spin_orbit": {"sizes_of_spin_moments_μB": {"Co": {"from": 0.05, "to": 0.61}, "Cr": 2.98}}, "without_it_on_the_same_k_points": {"sizes_of_spin_moments_μB": {"Co": {"from": 0.21, "to": 0.64}, "Cr": 2.97}}, "list_of_orders": [{"order": "the ground state's order (spins opposed in none of the Co2–Cr pairs at 3.86 Å, all at 5.27 Å, all of the Cr–Cr pairs at 6.66 Å and none at 6.69 Å)", "energy_meV_per_magnetic_atom": -9.5}, {"order": "parallel spins on Co2 and Cr with Co1 opposed", "energy_meV_per_magnetic_atom": 0}, {"order": "spins opposed in 1/3 of the Cr–Cr pairs at 6.66 Å and 2/3 at 6.69 Å (0.1 μB on Co)", "energy_meV_per_magnetic_atom": 2.1}]}, "structure": {"cell": {"a": 6.685, "c": 16.272}, "sites": [["Co", "3a", 0, 0, 0], ["Co", "3a", 0, 0, 0.1764], ["Cr", "3a", 0, 0, 0.5005], ["Te", "9b", 0.0083, 0.3458, 0.9257], ["Te", "9b", 0.0002, 0.646, 0.4223]], "relaxed_in": "r²SCAN", "starting_structure": "a calculated one from the Alexandria database"}, "ground_state": {"method": "r²SCAN", "program": "dft", "energy_above_hull_meV_per_atom": 140}, "notes_on_the_results": {"notes": ["By their coarse meshes of k-points, the list's energies can be several meV off.", "Spins are parallel out to 3.86 Å, and opposed in all of the Co2–Cr pairs at 5.27 Å and in all of the Co2–Co2 pairs at 6.66 Å. That leaves out the Co atoms with smaller moments. The spins form alternating (001) layers, 5.4 Å apart.", "This is the lowest state found from 26 collinear starts. The list's distances and energies, per magnetic atom, are from rougher runs with fewer k-points, on the structure relaxed from parallel spins. With the full k-points, and relaxed only where that promised a gain, this state lies 8.5 meV per magnetic atom below parallel spins. Relaxing this order promised next to no gain, so its structure is the one to which the parallel start relaxed. The list leaves out further states, from +2.1 up. The atoms that count as magnetic here are half of the Co and all of the Cr."]}}